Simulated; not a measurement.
{"film": "amorphous In–Ga–Zn oxide (In:Ga:Zn = 2:1:1)", "defect": "one H in an oxygen vacancy", "method": "Plane-wave PAW DFT in VASP 6.6.1, with the potentials In_d, Ga_d_GW, Zn, O and H, at 450 eV, in a periodic amorphous cell of about 72 metal atoms, made self-consistent at the one k-point (¼, ¼, ¼). Each run begins with a rough one in PBEsol, which in a charged cell gives a BRMIX warning, as it starts from neutral atoms. Every run is a single point at a structure that r²SCAN relaxed in our DFT code, in a cell that a learned potential had quenched. A defect's structure is a minimum from a search about one site. It needn't be the lowest there, nor its charge the stable one. The cell has one defect for about 100 O, and a uniform background cancels any charge. Its O are matched to the perfect film's by the least movement, which also names any vacant site, and a distance from the defect is from the nearest of that site and its H. r²SCAN and LAK are meta-GGAs, and HSE06 is a screened hybrid. A hyperfine coupling, as ESR or ENDOR sees it, is between the cell's one unpaired electron and a nucleus, with the atoms at rest, scalar relativity and no spin–orbit coupling. It has an isotropic (Fermi contact) part and a dipolar one, and its principal values include both. The core's polarisation is included for O, and left out for the metals. The nuclear g-factors are 5.586 for ¹H, −0.758 for ¹⁷O, 1.231 for ¹¹⁵In, 1.344 for ⁶⁹Ga and 0.350 for ⁶⁷Zn, from PySCF's table. An atom's spin is that within its own sphere, so the atoms' spins add up to less than one, and H's small sphere holds only about 37% of a neutral H atom's. The spread is the share of the atoms over which the spin lies, by the participation ratio of their spins' sizes. The pattern's standard deviation is that in field of all the ESR lines together, resolved splittings included, from the couplings of all the cell's In, Ga and H, taken as those isotopes, over all directions, at a g of 2 and in a much greater field. It isn't one line's width, and where one nucleus gives most of it, ESR may see separate lines. In, Ga and Zn count as bonded to O within 2.65, 2.35 and 2.5 Å, and to H within 2.45, 2.2 and 2.25, and H to O within 1.3.", "film's_making": "The film is modelled by 8 cubic, periodic and stoichiometric cells of 171 atoms, with no surface and no hydrogen of their own. A learned potential cooled each from a melt, at 10 K/ps from 1,900 to 700 K, at no pressure. r²SCAN relaxed the cells to zero pressure, though a cube keeps a shear stress of about 1 GPa, and aged them: it put a vacancy (neutral, and +2) or a proton at each O, or a hydride beside each metal atom, relaxed, undid that and relaxed again, and kept any form that was over 0.04 eV lower with no O–O or metal–metal bond. A wider search can still find lower ones. A sputtered or ALD film isn't made so, and its structure may differ.", "known_errors": "Such a form is almost never the stable one, and many sites have none. Of about 2,100, 99% lay over the mean of the two neighbouring charges in HSE06, and a neutral H atom by 1.7 to 3.2 eV. In eight small radicals in r²SCAN, each element's largest principal values were on average within 3% of those of PySCF with all electrons. In another, whose spin lies in a p orbital of O, r²SCAN's isotropic part there was 50% too large, and HSE06's 4%. At a Zn with spin in its d shell, the core's term that is left out can exceed the isotropic coupling. In six defects' cells in r²SCAN, four k-points moved the largest isotropic coupling by at most 3%, though in three the gap closed, so a larger cell, which wasn't tried, might not hold the electron so. LAK's and HSE06's values are at r²SCAN's structure, and would differ at their own. No second code has repeated a film.", "lab_check": "Against the largest principal values at ten nuclei, of interstitial Zn in ZnSe, H in CaF₂, muonium in MgO and the radicals ZnH, GaO and InO, HSE06's median miss was 5%, with eight within 30%, which passes our bars of 15% and three quarters. r²SCAN's was 5%, and LAK's 6%. But the only Ga and In among them, in GaO and InO, were 46 and 68% too small in HSE06, 30 and 44% in r²SCAN, and 10 and 12% in LAK. We found no measured coupling of a vacancy, or in a film.", "series": "Hyperfine couplings: single H atoms in oxygen vacancies in amorphous In–Ga–Zn oxide (In:Ga:Zn = 2:1:1)", "cell": {"name": "cell 5, site 146", "atoms_with_no_defect": "In36 Ga18 Zn18 O99", "side_Å": 13.19, "film's_density_g/cm³": 6.1}, "charge": "0", "hydrogen_is": "H on metal", "metals_about_the_vacant_site_in_the_perfect_film": "InGaZn", "atoms_within_4_Å_of_the_defect_or_described_below,_by_their_numbers_in_this_cell,_xyz_in_Å": "the vacant site: 0.28 0.20 0.45; H 170: 0.00 0.00 0.00; Ga 42: -0.43 -1.15 1.17; Zn 54: 2.03 0.70 1.10; In 11: -0.40 0.27 -1.98; O 104: 0.52 1.94 1.94; O 98: 1.65 -1.59 1.09; O 135: -2.30 -0.71 1.18; O 147: -0.67 -2.77 0.15; O 153: -0.23 -1.38 2.99; O 161: 2.51 2.41 0.23; O 75: -2.40 0.90 -1.93; O 113: 0.34 2.11 -2.57; O 119: 2.48 -0.17 -2.46; In 32: 1.28 -3.25 -0.32; In 29: -3.45 -0.36 -0.58; O 164: 3.81 -0.13 0.31; O 152: 2.92 0.58 2.98; O 141: -2.56 -1.83 -1.94; In 14: 1.21 -0.39 4.14; O 72: 1.22 -2.88 -2.38; In 20: 1.44 3.82 1.58; In 2: 0.01 4.10 -3.16; In 30: 4.24 0.73 -1.56", "about_this_form": ["In r²SCAN this form's highest filled level lies over the conduction edge or within 0.3 eV of it, so in a larger cell the band may take its electrons."], "electrons": "one more than O²⁻, OH⁻, H⁻ and H₂ need", "spin's_spread": {"r²SCAN": 0.025, "LAK": 0.024, "HSE06": 0.02}, "atom_with_the_most_spin_in_its_sphere": {"r²SCAN": "In 11", "LAK": "In 11", "HSE06": "In 11"}, "nuclei,_which_are_any_H_and_the_atoms_with_the_most_spin_or_contact_density": [{"nucleus": "¹H of atom 170", "neighbours_(and_how_many_O_each_metal_has)": "Ga at 1.70 Å (4 O), In at 2.04 Å (2 O); nearest O at 2.54 and 2.68 Å", "spin_in_s,_p_and_d": {"r²SCAN": "0.020 0.002 0.000", "LAK": "0.019 0.002 0.000", "HSE06": "0.019 0.002 0.000"}, "isotropic_coupling_MHz": {"r²SCAN": 80.8, "LAK": 73.2, "HSE06": 72.0}, "principal_values_MHz": {"r²SCAN": [75.4, 77.2, 89.8], "LAK": [67.7, 69.5, 82.5], "HSE06": [66.0, 68.1, 82.0]}}, {"nucleus": "¹¹⁵In of atom 11", "neighbours": "O at 2.06 and 2.10 Å; H at 2.04 Å; nearest metal Zn at 3.03 Å", "from_the_defect_Å": 2.04, "in_the_perfect_film": "O at 2.08, 2.09, 2.15, 2.21, 2.27 and 2.37 Å; nearest metal Ga at 3.04 Å", "moved_from_there_Å": 2.36, "spin_in_s,_p_and_d": {"r²SCAN": "0.223 0.087 -0.005", "LAK": "0.235 0.090 -0.009", "HSE06": "0.267 0.085 0.000"}, "isotropic_coupling_MHz": {"r²SCAN": 7224, "LAK": 7671, "HSE06": 7746}, "principal_values_MHz": {"r²SCAN": [7139, 7140, 7392], "LAK": [7579, 7580, 7854], "HSE06": [7656, 7658, 7923]}}, {"nucleus": "¹⁷O of atom 113", "neighbours_(and_how_many_O_each_metal_has)": "Zn at 1.94 Å (4 O), In at 2.06 Å (2 O), In at 2.10 Å (6 O)", "from_the_defect_Å": 3.34, "in_the_perfect_film": "Zn at 1.91 Å (4 O), In at 2.14 Å (6 O), In at 2.15 Å (6 O), Ga at 2.19 Å (5 O)", "moved_from_there_Å": 0.48, "spin_in_s,_p_and_d": {"r²SCAN": "0.006 0.057 0.000", "LAK": "0.006 0.060 0.000", "HSE06": "0.007 0.057 0.000"}, "isotropic_coupling_MHz": {"r²SCAN": -55.5, "LAK": -55.2, "HSE06": -60.1}, "principal_values_MHz": {"r²SCAN": [-43.6, -44.4, -78.4], "LAK": [-43.9, -44.2, -77.5], "HSE06": [-47.8, -48.6, -84.0]}}, {"nucleus": "¹⁷O of atom 75", "neighbours_(and_how_many_O_each_metal_has)": "Ga at 1.83 Å (4 O), In at 2.10 Å (2 O), In at 2.12 Å (6 O)", "from_the_defect_Å": 3.21, "in_the_perfect_film": "Ga at 1.83 Å (4 O), In at 2.10 Å (6 O), In at 2.21 Å (6 O)", "moved_from_there_Å": 0.56, "spin_in_s,_p_and_d": {"r²SCAN": "0.006 0.038 0.000", "LAK": "0.006 0.041 0.000", "HSE06": "0.006 0.040 0.000"}, "isotropic_coupling_MHz": {"r²SCAN": -51.5, "LAK": -51.6, "HSE06": -55.0}, "principal_values_MHz": {"r²SCAN": [-43.2, -43.9, -67.4], "LAK": [-43.6, -43.9, -67.2], "HSE06": [-46.0, -46.7, -72.2]}}, {"nucleus": "⁶⁹Ga of atom 42", "neighbours": "O at 1.84, 1.92, 1.92 and 2.13 Å; H at 1.70 Å; nearest metal Zn at 3.08 Å", "from_the_defect_Å": 1.69, "in_the_perfect_film": "O at 1.79, 1.83, 1.85 and 1.89 Å; nearest metal Zn at 3.06 Å", "moved_from_there_Å": 0.18, "spin_in_s,_p_and_d": {"r²SCAN": "0.013 0.018 0.004", "LAK": "0.013 0.018 0.003", "HSE06": "0.015 0.020 0.004"}, "isotropic_coupling_MHz": {"r²SCAN": 259, "LAK": 250, "HSE06": 286}, "principal_values_MHz": {"r²SCAN": [246, 247, 283], "LAK": [238, 238, 275], "HSE06": [272, 273, 312]}}, {"nucleus": "¹¹⁵In of atom 2", "neighbours": "O at 2.10, 2.17, 2.19, 2.25, 2.31 and 2.32 Å; nearest metal Ga at 3.24 Å", "from_the_defect_Å": 5.18, "in_the_perfect_film": "O at 2.14, 2.16, 2.20, 2.24, 2.27 and 2.28 Å; nearest metal Ga at 3.07 Å", "moved_from_there_Å": 0.13, "spin_in_s,_p_and_d": {"r²SCAN": "0.006 0.003 0.002", "LAK": "0.006 0.003 0.001", "HSE06": "0.006 0.003 0.002"}, "isotropic_coupling_MHz": {"r²SCAN": 191, "LAK": 154, "HSE06": 176}, "principal_values_MHz": {"r²SCAN": [187, 187, 200], "LAK": [149, 150, 163], "HSE06": [171, 171, 185]}}, {"nucleus": "¹¹⁵In of atom 30", "neighbours": "O at 2.09, 2.10, 2.10, 2.14 and 2.17 Å; nearest metal Zn at 3.02 Å", "from_the_defect_Å": 4.47, "moved_from_there_Å": 0.24, "spin_in_s,_p_and_d": {"r²SCAN": "0.002 0.001 0.001", "LAK": "0.002 0.001 0.001", "HSE06": "0.002 0.001 0.001"}, "isotropic_coupling_MHz": {"r²SCAN": 54.8, "LAK": 44.0, "HSE06": 42.7}, "principal_values_MHz": {"r²SCAN": [52.7, 53.0, 58.5], "LAK": [41.8, 42.1, 48.2], "HSE06": [40.8, 41.0, 46.5]}}], "ESR_pattern's_standard_deviation_mT": {"whole": {"r²SCAN": 741.8, "LAK": 787.5, "HSE06": 795.2}, "without_the_nucleus_that_adds_most": {"r²SCAN": 25.4, "LAK": 20.7, "HSE06": 22.9}}, "run_times": ["r²SCAN single point with spin, and hyperfine couplings, in VASP (171 atoms): 1,871 s on 16 vCPUs (Intel Xeon).", "LAK single point with spin, and hyperfine couplings, in VASP (171 atoms): 2,006 s on 16 vCPUs (AMD EPYC).", "HSE06 single point with spin, and hyperfine couplings, in VASP (171 atoms): 4,183 s on 32 vCPUs (AMD EPYC)."]}